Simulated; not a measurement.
{"formula": "KSb(SO4)2", "space_group": "P2_1/c", "property": "electric field gradients and quadrupole couplings", "method": {"name": "r²SCAN", "program": "dft", "known_error": "In our tests on 74 crystals, 83 quadrupole couplings of various elements lay typically 10% from the measured ones, and within 25% four times in five, though small ones can be far off."}, "notes": ["The gradients are for atoms at rest. Vzz is the tensor's principal value of largest size. A coupling is the size of eQVzz/h, for the isotope's tabulated quadrupole moment Q (Stone, IAEA, INDC(NDS)-0833, 2021). A site's number counts its element's sites in the structure's order.", "Spin–orbit coupling is left out, which can move the gradients at and beside Sb. In our tests it moved some heavy elements' by next to nothing, and Bi's in Bi₂Se₃ by over half.", "The remaining notes are on the crystal's structure and ground state.", "The gap in r²SCAN is typically 20 to 30% too narrow, by our tests."], "caution": "Some of these results are doubtful; see the notes after them.", "values": {"sites": {"K": {"Vzz_1e21_V_per_m2": -1.34, "asymmetry": 0.76, "isotope": "39K", "quadrupole_coupling_size_MHz": 1.95, "highest_NQR_line_MHz": 1.07}, "Sb": {"Vzz_1e21_V_per_m2": -29.5, "asymmetry": 0.08, "Vzz_axis": "at 38° to its shortest bond (to O)", "isotope": "121Sb", "quadrupole_coupling_size_MHz": 388, "highest_NQR_line_MHz": 116}, "S1": {"Vzz_1e21_V_per_m2": 5.39, "asymmetry": 0.77, "isotope": "33S", "quadrupole_coupling_size_MHz": 9.04, "highest_NQR_line_MHz": 4.95}, "S2": {"Vzz_1e21_V_per_m2": 5.15, "asymmetry": 1.0, "isotope": "33S", "quadrupole_coupling_size_MHz": 8.65, "highest_NQR_line_MHz": 4.99}, "O1": {"Vzz_1e21_V_per_m2": 12.6, "asymmetry": 0.16, "isotope": "17O", "quadrupole_coupling_size_MHz": 7.78, "highest_NQR_line_MHz": 2.32}, "O2": {"Vzz_1e21_V_per_m2": 12.5, "asymmetry": 0.18, "isotope": "17O", "quadrupole_coupling_size_MHz": 7.73, "highest_NQR_line_MHz": 2.3}, "O3": {"Vzz_1e21_V_per_m2": 13.7, "asymmetry": 0.4, "isotope": "17O", "quadrupole_coupling_size_MHz": 8.51, "highest_NQR_line_MHz": 2.48}, "O4": {"Vzz_1e21_V_per_m2": 14.8, "asymmetry": 0.43, "isotope": "17O", "quadrupole_coupling_size_MHz": 9.14, "highest_NQR_line_MHz": 2.65}, "O5": {"Vzz_1e21_V_per_m2": 12.4, "asymmetry": 0.11, "isotope": "17O", "quadrupole_coupling_size_MHz": 7.7, "highest_NQR_line_MHz": 2.31}, "O6": {"Vzz_1e21_V_per_m2": 15.2, "asymmetry": 0.5, "isotope": "17O", "quadrupole_coupling_size_MHz": 9.41, "highest_NQR_line_MHz": 2.7}, "O7": {"Vzz_1e21_V_per_m2": 12.9, "asymmetry": 0.27, "isotope": "17O", "quadrupole_coupling_size_MHz": 8.0, "highest_NQR_line_MHz": 2.37}, "O8": {"Vzz_1e21_V_per_m2": 14.4, "asymmetry": 0.39, "isotope": "17O", "quadrupole_coupling_size_MHz": 8.9, "highest_NQR_line_MHz": 2.59}}}, "structure": {"cell": {"a": 10.673, "b": 7.284, "c": 8.863, "beta": 91.33}, "sites": [["K", "4e", 0.1106, 0.1652, 0.3161], ["Sb", "4e", 0.3718, 0.7153, 0.699], ["S", "4e", 0.1478, 0.6942, 0.4293], ["S", "4e", 0.3808, 0.2042, 0.0779], ["O", "4e", 0.0389, 0.6873, 0.9319], ["O", "4e", 0.1351, 0.5401, 0.3275], ["O", "4e", 0.1853, 0.635, 0.5862], ["O", "4e", 0.2607, 0.6849, 0.8819], ["O", "4e", 0.2647, 0.196, 0.5801], ["O", "4e", 0.381, 0.0625, 0.209], ["O", "4e", 0.4059, 0.1115, 0.9363], ["O", "4e", 0.4896, 0.1729, 0.6203]], "relaxed_in": "r²SCAN", "starting_structure": "a calculated one from the Materials Project"}, "ground_state": {"method": "r²SCAN", "program": "dft", "energy_above_hull_meV_per_atom": 0, "magnetic_order": "none"}, "notes_on_the_results": {"notes": ["Among the atoms of Sb, Vzz lies along 2 different directions.", "By Löwdin's projections, Sb's p orbital along the axis of Vzz holds 0.69 electrons, and the two across it 0.46 each on average. These counts move charge from anions to cations, so they compare only between sites with like neighbours, and to about 0.03 electron. In our tests such counts followed large changes of a gradient, but not always those of about 10%.", "Where the asymmetry is near 1, Vzz's sign and axis say little."]}, "run_times": {"this_property": ["r²SCAN single point with electric field gradients (48 atoms, 75 k-points): 26 s on 16 vCPUs (AMD EPYC).", "r²SCAN single point (48 atoms, 75 k-points): 31 s on 16 vCPUs (AMD EPYC).", "Together these used 15 vCPU-minutes."]}}